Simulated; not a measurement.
{"formula": "Zr3NiIrAuZn3", "space_group": "P-6", "property": "Bader charges", "method": {"name": "r²SCAN, with Bader's analysis of the density", "program": "our DFT code", "known_error": "In our tests on over 100 crystals, our DFT code's and VASP's mean charges of an element differed by 0.01 e in the median, and by about 0.3 e at most, in perchlorates, where our DFT code's match a calculation with all the electrons."}, "notes": ["A Bader charge is not an oxidation state: in a salt it's usually smaller, and in an alloy it also counts how the atoms share the space.", "Our own script averages the atoms' charges, and gives any maximum of the density on a bond between two like atoms of a non-metal or metalloid to those atoms.", "Electrons between the atoms, as in an electride, count as an atom's unless the density has a maximum there.", "The values leave out spin–orbit coupling."], "values": {"mean_charges_e": {"Zr": 1.64, "Ni": -1.28, "Ir": -1.99, "Au": -1.29, "Zn": -0.12}, "mean_basin_volumes_Å3": {"Zr": 14.1, "Ni": 18.1, "Ir": 24.3, "Au": 22.7, "Zn": 14.9}}, "structure": {"cell": {"a": 7.164, "c": 3.417}, "sites": [["Zr", "3j", 0.074, 0.3333, 0], ["Ni", "1b", 0, 0, 0.5], ["Ir", "1d", "1/3", "2/3", 0.5], ["Au", "1e", "2/3", "1/3", 0], ["Zn", "3k", 0.3856, 0.3229, 0.5]], "relaxed_in": "r²SCAN", "starting_structure": "a calculated one from the Open Quantum Materials Database"}, "ground_state": {"method": "r²SCAN", "program": "our DFT code", "energy_above_hull_meV_per_atom": 3, "magnetic_order": "none"}, "run_times": {"this_property": ["Our DFT code, r²SCAN single point with Bader charges (9 atoms, 735 k-points): 48 s on 4 vCPUs (AMD EPYC)."]}}